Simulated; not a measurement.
{"formula": "Ti4TaAl3", "space_group": "P4/mmm", "property": "electric field gradients and quadrupole couplings", "method": {"name": "r²SCAN", "program": "dft", "known_error": "In our tests on 74 crystals, none a known magnet or with a U, 83 quadrupole couplings lay typically 10% from the measured ones, but small ones can be far off, and in four salts with nearly degenerate d orbitals Fe's Mössbauer splittings were mostly 1.6 to 3 times too large."}, "notes": ["The gradients are for atoms at rest. Vzz is the tensor's principal value of largest size. A coupling is the size of eQVzz/h, for the isotope's tabulated quadrupole moment Q (Stone, IAEA, INDC(NDS)-0833, 2021). A site's number counts its element's sites in the structure's order.", "Spin–orbit coupling is left out, which can move the gradients at and beside Ta. In our tests it moved some heavy elements' by next to nothing, and Bi's in Bi₂Se₃ by over half.", "The gradients are those of the magnetic state, whose order, uneven filling of the orbitals or slight distortion can give a site a gradient or an asymmetry that the structure's symmetry forbids. Where it makes a site's atoms differ, the largest is given. An NQR line leaves out the hyperfine field of that order, which would split it."], "caution": "Some of these results are doubtful; see the notes after them.", "structure": {"cell": {"a": 4.09, "c": 7.848}, "sites": [["Ti", "4i", 0, 0.5, 0.252], ["Ta", "1a", 0, 0, 0], ["Al", "1b", 0, 0, 0.5], ["Al", "1c", 0.5, 0.5, 0], ["Al", "1d", 0.5, 0.5, 0.5]], "relaxed_in": "r²SCAN", "starting_structure": "a calculated one from the Alexandria database"}, "values": {"sites": {"Ti": {"Vzz_1e21_V_per_m2": -2.97, "asymmetry": 0.79, "isotope": "49Ti", "quadrupole_coupling_size_MHz": 17.7, "highest_NQR_line_MHz": 3.55}, "Ta": {"Vzz_1e21_V_per_m2": -9.68, "asymmetry": 0.0, "isotope": "181Ta", "quadrupole_coupling_size_MHz": 742, "highest_NQR_line_MHz": 159}, "Al1": {"Vzz_1e21_V_per_m2": -0.96, "asymmetry": 0.0, "Vzz_axis": "along c", "isotope": "27Al", "quadrupole_coupling_size_MHz": 3.42, "highest_NQR_line_MHz": 1.03}, "Al2": {"Vzz_1e21_V_per_m2": 0.78, "asymmetry": 0.0, "Vzz_axis": "along c", "isotope": "27Al", "quadrupole_coupling_size_MHz": 2.76, "highest_NQR_line_MHz": 0.829}, "Al3": {"Vzz_1e21_V_per_m2": -1.55, "asymmetry": 0.0, "Vzz_axis": "along c", "isotope": "27Al", "quadrupole_coupling_size_MHz": 5.48, "highest_NQR_line_MHz": 1.65}}}, "ground_state": {"method": "r²SCAN", "program": "dft", "energy_above_hull_meV_per_atom": 34, "magnetic_order": "antiferromagnetic", "kind_of_order_is_decided_in_this_method": false}, "notes_on_the_results": {"notes": ["By Löwdin's projections, Al1's p orbital along the axis of Vzz holds 0.94 electrons, and the two across it 0.81 each on average; Al2's p orbital along the axis of Vzz holds 0.87 electrons, and the two across it 0.90 each on average; Al3's p orbital along the axis of Vzz holds 0.96 electrons, and the two across it 0.81 each on average. These counts move charge from anions to cations, so they compare only between sites with like neighbours, and to about 0.03 electron. In our tests an imbalance of under 0.2 electron followed the gradient poorly.", "At Ti and Ta, a coarser mesh of k-points may change the gradient by up to a quarter, or by 0.04 × 10²¹ V/m² where it is small.", "The remaining notes are on the crystal's structure and ground state.", "The magnetic order is undecided, since the lowest states are too close to rank with confidence. Only some starts reach its moments, and DFT often gives such a metal moments that the real one lacks, so this one's may not be real."]}, "run_times": {"this_property": ["r²SCAN single point with electric field gradients, 2 runs (8 atoms, spin-polarised): 54 s (1,440 k-points) and 80 s (3,072 k-points) on 16 vCPUs (AMD EPYC).", "r²SCAN single point (8 atoms, 648 k-points, spin-polarised): 85 s on 4 vCPUs (AMD EPYC).", "Together these used 41 vCPU-minutes."]}}